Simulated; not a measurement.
{"formula": "Ba5Sn2", "space_group": "Ibam", "property": "altermagnetism and spin splitting", "method": {"name": "r²SCAN", "program": "dft", "known_error": "Its classing of a given order agreed with a second analysis for all 137 antiferromagnets in our tests, so it is as sure as the calculated order and structure."}, "notes": ["These values belong to the calculated collinear order, which may well not be the real one, and another order would have others.", "The values leave out spin–orbit coupling."], "caution": "The crystal's structure or ground state is in some doubt; see the notes after the results.", "values": {"is_altermagnet": false, "largest_spin_moment_within_a_sphere_μB": 0.24}, "structure": {"cell": {"a": 9.454, "b": 17.031, "c": 7.716}, "sites": [["Ba", "4a", 0, 0, 0.25], ["Ba", "8g", 0, 0.2286, 0.25], ["Ba", "8j", 0.1517, 0.4207, 0], ["Sn", "8j", 0.2232, 0.6272, 0]], "relaxed_in": "r²SCAN", "starting_structure": "a calculated one from the Alexandria database"}, "ground_state": {"method": "r²SCAN", "program": "dft", "energy_above_hull_meV_per_atom": 61, "magnetic_order": "antiferromagnetic"}, "notes_on_the_results": {"notes": ["In the calculated order, spins are parallel out to 9.45 Å, and opposed in all of the Ba1–Ba1 pairs at 9.74 Å and in none at 10.21 Å. An element's sites are numbered as they come in the structure. The real crystal's pattern can be another.", "It isn't an altermagnet, since a translation takes one spin's atoms to the other's, which makes the two spins' bands the same at every k-point. None of the orders that were searched is one.", "The remaining notes are on the crystal's structure and ground state.", "Another structure of this formula, one from Alexandria in space group C2/c, lies 8 meV per atom below the crystal.", "DFT often gives a metal weak moments that the real one lacks, so this one's may not be real."]}}